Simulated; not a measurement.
{"formula": "CuGaTe2", "space_group": "I-42d", "property": "self-trapping of a carrier as a small polaron", "of": {"carrier": "hole"}, "method": {"name": "r²SCAN+rVV10 supercell at one k-point, searched from several distortions in PBEsol, with the carrier's self-interaction avoided by taking its energy from an orbital of the distorted, neutral cell and its forces from a run with a twentieth of it", "program": "VASP 6.6.1, with our DFT code for the permittivities", "known_error": "In 34 cases in oxides and halides, of which only three were free holes, it agreed with measurement on whether a carrier traps itself."}, "notes": ["A starting distortion around a single atom was calculated for Te and Cu, and for no other element.", "The values leave out spin–orbit coupling.", "The remaining notes are on the crystal's structure and ground state.", "r²SCAN+rVV10 puts Cu's and Ag's filled d levels too high, so such a compound's gap is typically 0.6 to 1.1 eV too narrow, and can close.", "With spin–orbit coupling a gap in r²SCAN+rVV10 is usually too narrow, so it needn't be nearer the real one than the gap without."], "caution": "The crystal's structure or ground state is in some doubt; see the notes after the results.", "values": {"trapping_energy_eV": 0.0}, "structure": {"cell": {"a": 5.998, "c": 11.964}, "sites": [["Cu", "4a", 0, 0, 0], ["Ga", "4b", 0, 0, 0.5], ["Te", "8d", 0.2383, 0.25, 0.125]], "relaxed_in": "r²SCAN+rVV10", "starting_structure": "a calculated one from the Materials Project"}, "ground_state": {"method": "r²SCAN+rVV10", "program": "our DFT code", "energy_above_hull_meV_per_atom": 0, "magnetic_order": "none"}, "notes_on_the_results": {"notes": ["The supercell has 48 atoms, and its images lie 11.2 Å apart. In that cell, at one mean-value k-point, away from Γ, VASP relaxed four starting distortions with PBEsol, in which none bound the hole, and then the likeliest of them with r²SCAN+rVV10. In r²SCAN+rVV10, at that k-point, the undistorted cell's highest filled orbital is 49% on Te and 46% on Cu, counting only what lies within spheres about the atoms.", "No self-trapped hole was found. From the likeliest starting structure it spread too far to count as localised in both functionals, even when the forces that it exerts on the atoms were artificially increased. So the trapping energy is given as 0. A large polaron, wider than the cell, isn't ruled out.", "The remaining notes are on the crystal's structure and ground state.", "Learned potentials relaxed some other structures of this formula and put them higher, and DFT didn't calculate them, so one may still be lower."]}, "run_times": {"this_property": ["Our DFT code, r²SCAN single point, 2 runs (8 atoms): 7 s (75 k-points) and 12 s (200 k-points) on 4 vCPUs (AMD EPYC).", "Our DFT code, r²SCAN single point with band energies, 2 runs (8 atoms, 147 k-points): 9 s (bands at 3 k-points) and 21 s (bands at 70 k-points) on 4 vCPUs (AMD EPYC).", "Our DFT code, r²SCAN DFPT Γ-point phonons, permittivity and Born charges with their ground state (8 atoms, 147 k-points, further k-points of its own for the field's response): 54 s on 16 vCPUs (AMD EPYC)."]}}